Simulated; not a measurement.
{"formula": "MgTiTeO6", "space_group": "P-31c", "property": "phonon spectrum", "method": {"name": "harmonic phonons by finite displacements in r²SCAN", "program": "The DFT code for the forces and phonopy 4.13 for the interpolation, with our own scripts for the force constants and sums", "known_error": "In our tests of r²SCAN on insulators without moments, the highest optical frequency at Γ, without any longitudinal shift, was typically 1.3% from the measured one (91 crystals) and the entropy at 298 K 1.2% (62), with nine in ten within about 6 and 4%, but one soft polar mode was 30% too low."}, "notes": ["The force constants are from frozen waves at 4 distinct wavevectors, on a superlattice that is at least 10 Å across.", "The LO–TO splitting is from Born charges and ε∞ found by perturbation theory with r²SCAN.", "The optical frequencies at Γ are without the shift of the longitudinal modes.", "The sums over the modes are given whether or not the crystal survives to each temperature, and leave out anharmonicity and thermal expansion.", "An instability between the calculated wavevectors could be missed, as could a weak one to a uniform strain.", "The Debye temperature is that of a Debye spectrum with the same mean frequency, and can lie far from the usual one, which rests on the sound waves.", "The dispersion's lines are in the reciprocal axes of the conventional cell, and run from Γ up to the wave that doubles the primitive cell. A point with * is interpolated, which is least sure for the lowest branches, and can make a real mode imaginary. At ζ = 0 the longitudinal modes have their shift for that direction.", "The values leave out spin–orbit coupling.", "The remaining notes are on the crystal's structure and ground state.", "In a wide-gap oxide of Ti, V, Nb, Ta, Mo or W, the gap in r²SCAN is typically 0 to 15% below the measured edge of absorption, by our tests."], "caution": "The crystal's structure or ground state is in some doubt; see the notes after the results.", "structure": {"cell": {"a": 5.071, "c": 9.041}, "sites": [["Mg", "2b", 0, 0, 0], ["Ti", "2c", "1/3", "2/3", 0.25], ["Te", "2d", "2/3", "1/3", 0.25], ["O", "12i", 0.0061, 0.3578, 0.6343]], "relaxed_in": "r²SCAN", "starting_structure": "a calculated one from the Alexandria database"}, "values": {"has_imaginary_modes": false, "highest_frequency_cm-1": 760, "optical_frequencies_at_gamma_cm-1": [86, 86, 101, 112, 152, 214, 214, 242, 242, 243, 243, 243, 282, 287, 287, 309, 309, 322, 322, 338, 338, 372, 372, 374, 374, 386, 401, 454, 454, 471, 471, 500, 500, 505, 505, 524, 534, 587, 587, 597, 597, 619, 655, 659, 665, 665, 678, 678, 686, 689, 729], "highest_longitudinal_frequency_at_gamma_cm-1": 760, "frequencies_at_zone_boundary_cm-1": {"A": [57, 57, 57, 57, 95, 95, 122, 122, 231, 231, 231, 231, 260, 260, 260, 260, 290, 290, 324, 324, 332, 332, 332, 332, 373, 373, 373, 373, 394, 394, 462, 462, 462, 462, 504, 504, 504, 504, 543, 543, 591, 591, 591, 591, 658, 658, 672, 672, 672, 672, 687, 687, 729, 729], "M": [98, 101, 109, 118, 119, 143, 178, 199, 204, 211, 229, 236, 238, 243, 253, 254, 255, 280, 281, 298, 319, 324, 326, 328, 340, 356, 362, 369, 411, 434, 448, 458, 492, 502, 503, 505, 533, 542, 563, 580, 607, 612, 615, 625, 626, 649, 661, 668, 677, 692, 694, 696, 714, 729], "L": [101, 101, 117, 117, 126, 126, 191, 191, 215, 215, 222, 222, 240, 240, 247, 247, 276, 276, 291, 291, 322, 322, 331, 331, 342, 342, 365, 365, 424, 424, 454, 454, 495, 495, 504, 504, 544, 544, 569, 569, 595, 595, 619, 619, 652, 652, 659, 659, 687, 687, 702, 702, 714, 714]}, "dispersion_cm-1": {"(ζ, 0, 0)": {"ζ = 0": [0, 0, 0, 86, 86, 101, 112, 152, 214, 218, 242, 242, 243, 243, 249, 282, 287, 287, 309, 309, 322, 338, 338, 372, 372, 372, 374, 386, 391, 401, 454, 471, 471, 491, 500, 500, 505, 524, 534, 587, 587, 592, 597, 619, 655, 659, 663, 665, 665, 678, 686, 689, 729, 760], "ζ = 1/4*": [60, 69, 92, 113, 122, 137, 137, 139, 221, 223, 226, 232, 238, 243, 255, 263, 266, 278, 290, 301, 332, 332, 334, 351, 357, 368, 373, 373, 406, 429, 446, 462, 487, 495, 499, 507, 527, 530, 541, 587, 597, 604, 606, 614, 639, 658, 669, 670, 673, 679, 691, 696, 709, 749], "ζ = 1/2": [98, 101, 109, 118, 119, 143, 178, 199, 204, 211, 229, 236, 238, 243, 253, 254, 255, 280, 281, 298, 319, 324, 326, 328, 340, 356, 362, 369, 411, 434, 448, 458, 492, 502, 503, 505, 533, 542, 563, 580, 607, 612, 615, 625, 626, 649, 661, 668, 677, 692, 694, 696, 714, 729]}, "(ζ, ζ, 0)": {"ζ = 0": [0, 0, 0, 86, 86, 101, 112, 152, 214, 218, 242, 242, 243, 243, 249, 282, 287, 287, 309, 309, 322, 338, 338, 372, 372, 372, 374, 386, 391, 401, 454, 471, 471, 491, 500, 500, 505, 524, 534, 587, 587, 592, 597, 619, 655, 659, 663, 665, 665, 678, 686, 689, 729, 760], "ζ = 1/3*": [121, 121, 126, 129, 129, 129, 176, 176, 222, 222, 223, 231, 234, 234, 240, 253, 253, 269, 296, 296, 314, 314, 345, 345, 349, 349, 354, 362, 413, 426, 451, 454, 475, 475, 528, 530, 532, 532, 576, 576, 613, 613, 617, 618, 630, 630, 659, 659, 694, 694, 697, 709, 709, 716], "ζ = 1/2": [98, 101, 109, 118, 119, 143, 178, 199, 204, 211, 229, 236, 238, 243, 253, 254, 255, 280, 281, 298, 319, 324, 326, 328, 340, 356, 362, 369, 411, 434, 448, 458, 492, 502, 503, 505, 533, 542, 563, 580, 607, 612, 615, 625, 626, 649, 661, 668, 677, 692, 694, 696, 714, 729]}, "(0, 0, ζ)": {"ζ = 0": [0, 0, 0, 86, 86, 101, 127, 152, 214, 214, 242, 242, 243, 243, 277, 287, 287, 309, 309, 322, 322, 333, 338, 338, 372, 372, 374, 374, 386, 401, 454, 454, 471, 471, 500, 500, 505, 505, 534, 553, 587, 587, 597, 597, 655, 659, 665, 665, 678, 678, 686, 689, 728, 729], "ζ = 1/4*": [30, 30, 52, 78, 78, 104, 125, 140, 220, 220, 239, 239, 247, 247, 278, 278, 281, 301, 316, 326, 326, 331, 336, 336, 372, 372, 373, 373, 389, 399, 457, 457, 468, 468, 502, 502, 505, 505, 536, 550, 588, 588, 595, 595, 656, 659, 668, 668, 676, 676, 686, 688, 729, 729], "ζ = 1/2": [57, 57, 57, 57, 95, 95, 122, 122, 231, 231, 231, 231, 260, 260, 260, 260, 290, 290, 324, 324, 332, 332, 332, 332, 373, 373, 373, 373, 394, 394, 462, 462, 462, 462, 504, 504, 504, 504, 543, 543, 591, 591, 591, 591, 658, 658, 672, 672, 672, 672, 687, 687, 729, 729]}}, "density_of_states": {"bin_width_cm-1": 40, "percent_of_modes": [0, 1, 7, 5, 2, 9, 9, 5, 9, 5, 4, 4, 6, 5, 5, 6, 8, 8, 2]}, "mean_frequency_cm-1": 406, "mean_frequency_by_element_cm-1": {"Mg": 246, "Ti": 308, "Te": 248, "O": 476}, "debye_temperature_of_the_mean_frequency_K": 780, "widest_gap_cm-1": 10, "branch_groups": [{"branches": 30, "range_cm-1": [0, 434], "kinetic_energy_percent": {"O": 48, "Mg": 19, "Te": 16, "Ti": 16}}, {"branches": 24, "range_cm-1": [444, 760], "kinetic_energy_percent": {"O": 90}}], "zero_point_energy_meV_per_atom": 75.6, "vibrational_free_energy_meV_per_atom": {"50 K": 75, "100 K": 74, "200 K": 68, "298 K": 55, "600 K": -20, "1000 K": -173}, "vibrational_entropy_J_per_K_mol_atoms": {"50 K": 0.7, "100 K": 3.2, "200 K": 9.7, "298 K": 16.0, "600 K": 30.5, "1000 K": 42.5}, "isochoric_heat_capacity_J_per_K_mol_atoms": {"50 K": 1.8, "100 K": 5.9, "200 K": 13.4, "298 K": 17.9, "600 K": 22.7, "1000 K": 24.1}, "isochoric_specific_heat_at_298_K_J_per_g_K": 0.545, "mean_on_site_force_constant_N_per_m": {"Mg": 95, "Ti": 354, "Te": 754, "O": 241}, "rms_displacement_along_one_axis_at_298_K_Å": {"Mg": 0.085, "Ti": 0.074, "Te": 0.06, "O": 0.075}, "rms_displacement_along_one_axis_at_0_K_Å": {"Mg": 0.055, "Ti": 0.041, "Te": 0.03, "O": 0.053}, "rms_displacement_by_axis_at_298_K_Å": {"Mg": {"c": 0.082, "perpendicular to c": 0.087}, "Ti": {"c": 0.093, "perpendicular to c": 0.063}, "Te": {"c": 0.067, "perpendicular to c": 0.057}, "O": {"c": 0.076, "perpendicular to c": 0.074}}}, "ground_state": {"method": "r²SCAN", "program": "dft", "energy_above_hull_meV_per_atom": 54, "magnetic_order": "none"}, "notes_on_the_results": {"notes": ["The zone's boundary is listed only where a wave doubles the cell. The softest mode there has 46% of its kinetic energy on Te, 32% on O and 17% on Ti, and moves the atoms mostly perpendicular to c.", "The remaining notes are on the crystal's structure and ground state.", "The crystal lies 54 meV per atom above another structure of this formula, one from our own calculations in space group P4_2nm."]}, "run_times": {"this_property": ["r²SCAN single point (18 atoms, 96 k-points): 9 s on 4 vCPUs (AMD EPYC).", "r²SCAN single point, 47 runs: from 7 s (18 atoms, 96 k-points) to 29 s (36 atoms, 48 k-points) on 16 vCPUs, summing to 13 min.", "r²SCAN DFPT permittivity and Born charges with their ground state (18 atoms, 48 k-points, further k-points of its own for the field's response): 19 s on 16 vCPUs (AMD EPYC).", "phonopy, phonon spectrum and thermal properties from given force constants (18 atoms): 5 s on 4 vCPUs (AMD EPYC).", "phonopy, phonon density of states from given force constants (18 atoms): 3 s on 4 vCPUs (AMD EPYC).", "phonopy, phonon dispersion from given force constants (18 atoms): 2 s on 4 vCPUs (AMD EPYC).", "Together these used 3.5 vCPU-hours."]}}